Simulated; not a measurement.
{"formula": "BiSb7Te12", "space_group": "C2/m", "property": "point defect", "of": {"defect": "F on Te's site", "site": ["Te", "8j", 0.0341, 0.3754, 0.3547]}, "method": {"name": "r²SCAN+rVV10 supercell at one k-point, searched from several starting structures in PBEsol, corrected for its size, and set against HSE06's band edges", "program": "VASP 6.6.1, with our DFT code for the band edges and the permittivity, and pydefect 0.10.1 for the correction", "known_error": "Twenty donors' levels were 0.15 eV from measured ones on average, but the seven deeper than 0.1 eV were 0.4 off and the worst 1.4; formation energies were 0.5 eV off for Schottky and Frenkel pairs, nearly all in halides, and a like calculation of neutral oxygen vacancies was 0.8 eV off."}, "notes": ["F₂ is taken as no richer than at 1000 K and 1 bar, and all else is at 0 K.", "The remaining notes are on the crystal's structure and ground state.", "The ground state's band edges weren't searched for again with spin–orbit coupling, so its gap with that may be too wide. The ground state's two gaps alone don't show whether spin–orbit coupling has inverted the bands.", "Without spin–orbit coupling, the gap in r²SCAN+rVV10 of a compound of Pb, Bi or Po can be far wider than the real one, as it is in PbTe and Bi₂Te₃.", "With spin–orbit coupling a gap in r²SCAN+rVV10 is usually too narrow, unless the bands are inverted, so it needn't be nearer the real one than the gap without."], "caution": "Some of these results are doubtful; see the notes after them.", "values": {"host_band_gap_eV": 0.48, "stable_charges": [1, -1], "transition_levels": [{"charges": "+1/-1", "above_valence_band_eV": 0.37, "below_conduction_band_eV": 0.11}], "formation_energy_with_fermi_level_at_valence_band_top_eV": {"+1": 1.0, "-1": 1.74}, "formation_energy_with_fermi_level_in_mid_gap_eV": 1.25, "growth_for_these_energies": {"favours_the_defect": "most", "chemical_potentials_from_elements_at_0_K_eV": {"F": -3.4, "Te": -0.2}, "in_equilibrium_with": ["solid Sb₂Te₃ from the Materials Project", "solid BiF₃ from the Materials Project", "solid Sb₈Te₉"]}}, "structure": {"cell": {"a": 14.898, "b": 17.192, "c": 11.474, "beta": 115.62}, "sites": [["Bi", "4i", 0.1035, 0, 0.8066], ["Sb", "4i", 0.3949, 0, 0.1879], ["Sb", "8j", 0.1004, 0.2498, 0.8055], ["Sb", "8j", 0.146, 0.375, 0.1919], ["Sb", "8j", 0.1477, 0.1257, 0.1908], ["Te", "2a", 0, 0, 0], ["Te", "2b", 0, 0.5, 0], ["Te", "4g", 0, 0.2499, 0], ["Te", "4i", 0.2198, 0, 0.6411], ["Te", "4i", 0.2852, 0, 0.3531], ["Te", "8j", 0.0341, 0.3754, 0.3547], ["Te", "8j", 0.0393, 0.1284, 0.3591], ["Te", "8j", 0.215, 0.2503, 0.6455], ["Te", "8j", 0.2491, 0.3741, -0.0004]], "relaxed_in": "r²SCAN+rVV10", "starting_structure": "an ordered model of a disordered alloy, made by putting other elements into a structure from the Materials Project or the Crystallography Open Database and relaxing it with the learned potential PET-OMat"}, "ground_state": {"method": "r²SCAN+rVV10", "program": "our DFT code", "energy_above_hull_meV_per_atom": 0, "magnetic_order": "none"}, "notes_on_the_results": {"notes": ["Charges from +1 to −1 were calculated, in a supercell of 80 atoms whose images lie 13.7 Å apart. There, at one mean-value k-point, away from Γ, VASP relaxed 14 defect structures with PBEsol, and then, with r²SCAN+rVV10, the best at each charge that the defect held. A relaxation stops, often at its first step in the second functional, once it is predicted to gain under 4 meV more in the first or 8 meV in the second, and that gain is counted. One that runs out of steps may have up to 50 meV left. The size correction (after Kumagai and Oba) uses a static permittivity of 24 to over 200 by axis, from our DFT code's perturbation theory with r²SCAN. That functional gives this crystal a direct gap of only 0.34 eV, so the permittivity is a rough one, from a coarse k-mesh that avoids the points of high symmetry. Of three sites it is on the one that is lowest at a charge of +1, by 0.03 and 0.19 eV in PBEsol. Its other charges were started only there, and on another site its levels may differ. Of the nine sites that Te has, only three were calculated.", "Aligned by the mean electrostatic potential, HSE06's valence-band top lies 0.12 eV below r²SCAN+rVV10's, and its conduction-band bottom 0.05 eV above r²SCAN+rVV10's, whose gap is 0.31 eV with the supercell's settings. These values leave out spin–orbit coupling, which narrows the ground state's gap by 0.14 eV. Unless it is said below, a deep level stays put while those edges move, so its depth changes by that edge's shift.", "The level (+1/−1) takes more than one electron at once (negative U), and there the charge 0 lies 0.11 eV higher by a hydrogen-like estimate.", "At a charge of +1, it has 3 Sb at 2.03 to 3.17 Å, where Te had 3 Sb at 2.98 to 3.02 Å, and lies 1.0 Å off the site. At a charge of −1, it has 3 Sb at 2.02 to 3.08 Å, where Te had 3 Sb at 2.98 to 3.02 Å, and lies 1.1 Å off the site.", "At a charge of −1 the extra electrons spread widely from each of the search's usual starting structures that settled in PBEsol, whose conduction band lies too low. So four distorted starting structures were relaxed again at a k-point where that band lies 0.44 eV higher. The lowest structure that kept those electrons localised was relaxed in r²SCAN+rVV10 at the usual k-point, and kept them there too.", "The level (+1/−1) lies so near the conduction-band bottom that the charge −1 may not be stable. Only the nearest neighbours are listed, so longer bonds may be left out."]}, "run_times": {"this_property": ["Our DFT code, r²SCAN single point (40 atoms, 8 k-points): 31 s on 4 vCPUs (Intel Xeon).", "Our DFT code, r²SCAN single point (40 atoms, 36 k-points): 30 s on 16 vCPUs (AMD EPYC).", "Our DFT code, r²SCAN single point with band energies, 4 runs (40 atoms, 3×3×3 k-mesh): from 37 s (bands at 30 k-points) to 77 s (bands at 59 k-points) on 16 vCPUs (AMD EPYC), summing to 3.2 min.", "Our DFT code, r²SCAN single point with band energies (40 atoms, 18 k-points, bands at 4 k-points): 75 s on 4 vCPUs (Intel Xeon 6975P-C).", "Our DFT code, HSE06 single point with band energies (40 atoms, 4 k-points, bands at 5 k-points): 10 min on 32 vCPUs (AMD EPYC).", "Our DFT code, r²SCAN DFPT permittivity and Born charges with their ground state (40 atoms, 9 k-points): 3.4 min on one H100 GPU.", "Our DFT code, r²SCAN DFPT Γ-point phonons with their ground state (40 atoms, 9 k-points): 11 s on one H100 GPU.", "pydefect, finite-size charge corrections, 13 runs: 2 to 4 s each on 4 vCPUs (AMD EPYC), summing to 42 s.", "Its runs, timed or not, include those on the perfect crystal, and any on an element, but not those behind its hull of competing phases."]}}